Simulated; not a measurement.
{"formula": "CaLa8Ir4", "space_group": "C2/m", "property": "Mössbauer parameters", "of": {"nucleus": "193Ir"}, "method": {"name": "r²SCAN", "program": "our DFT code", "known_error": "In our tests its isomer shifts missed 7 measured ones by 0.12 mm/s on average, of a range of 2.5, but none was in an alloy."}, "notes": ["The parameters are for atoms at rest. They are calculated with harder PAW data than usual. Velocities are for the γ ray of 73 keV. The splitting has the sign of eQVzz, for the ground level's tabulated quadrupole moment Q of +751 mb (Stone, IAEA, INDC(NDS)-0833, 2021). A site's number counts its element's sites in the structure's order.", "The isomer shift is against Ir metal, from the density at the nucleus by a straight line that is fitted to the measured shifts of 7 sites. So few sites make the known error itself unsure, and five of them are complex ions, which we calculated in salts of our own choice. We have compared this nucleus's splitting with measurement in only one oxide, where they agreed.", "Spin–orbit coupling is left out, which can move the gradients at and beside Ir. In our tests it moved some heavy elements' by next to nothing, and Bi's in Bi₂Se₃ by over half.", "In our repeats, our DFT code's and VASP's largest splittings of this nucleus differed by over a quarter in 8 of 34 crystals."], "structure": {"cell": {"a": 20.58, "b": 4.271, "c": 13.97, "beta": 131.81}, "sites": [["Ca", "2a", 0, 0, 0], ["La", "4i", 0.0429, 0, 0.7387], ["La", "4i", 0.288, 0, 0.9279], ["La", "4i", 0.3353, 0, 0.6533], ["La", "4i", 0.3642, 0, 0.4093], ["Ir", "4i", 0.1451, 0, 0.4639], ["Ir", "4i", 0.3375, 0, 0.1781]], "relaxed_in": "r²SCAN", "starting_structure": "a calculated one from the Alexandria database"}, "values": {"sites": {"Ir1": {"isomer_shift_mm_per_s": 3.74}, "Ir2": {"isomer_shift_mm_per_s": 3.73}}, "mean_isomer_shift_mm_per_s": 3.73}, "ground_state": {"method": "r²SCAN", "program": "our DFT code", "energy_above_hull_meV_per_atom": 8, "magnetic_order": "none"}, "notes_on_the_results": {"notes": ["By Löwdin's projections, Ir1's d orbitals hold 8.11 electrons, and dxy + dx²−y² − (dxz + dyz)/2 − dz² is 0.00, with z along the axis of Vzz; Ir2's d orbitals hold 8.12 electrons, and dxy + dx²−y² − (dxz + dyz)/2 − dz² is 0.00, with z along the axis of Vzz. These counts move charge from anions to cations, so they compare only between sites with like neighbours, and to about 0.03 electron. A positive imbalance makes Vzz more positive, but uneven p orbitals, which aren't counted, often outweigh it."]}, "run_times": {"this_property": ["Our DFT code, r²SCAN single point with electric field gradients, 2 runs (13 atoms, 800 eV cutoff): 1.9 min (192 k-points) and 3.0 min (450 k-points) on 16 vCPUs.", "Our DFT code, r²SCAN single point (13 atoms, 192 k-points): 36 s on 16 vCPUs (AMD EPYC).", "Together these used 88 vCPU-minutes."]}}